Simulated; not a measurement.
{"formula": "Al2S3", "space_group": "C2/m", "property": "effective masses", "method": {"name": "r²SCAN without spin–orbit coupling or phonons, as the bare bands' conductivity masses, averaged over each edge's carriers at 300 K", "program": "The DFT code and BoltzTraP2 26.3.1", "known_error": "In our tests against HSE06 with spin–orbit coupling, r²SCAN's mean masses were 8% off for the electrons of 12 semiconductors and 13% off for the holes of nine, which were mostly too light."}, "notes": ["A carrier's mass is the harmonic mean over directions.", "The distance to the next band is the least at one k-point, among the states within 0.1 eV of the edge.", "Coordinates of k are in the reciprocal axes of the conventional cell.", "The remaining notes are on the crystal's structure and ground state.", "The gap in r²SCAN is typically 20 to 30% too narrow, by our tests."], "caution": "The crystal's structure or ground state is in some doubt; see the notes after the results.", "values": {"electron_mass_mₑ": 0.51, "electron_masses_by_direction_mₑ": {"at 14° from the normal to the ab plane": 0.46, "along b": 0.48, "at 14° from a": 0.64}, "electron_density_of_states_mass_mₑ": 0.89, "effective_density_of_conduction_states_at_300_K_per_cm3": 2.1e+19, "conduction_bottom_at": "zone-boundary point k = (0.5, 0.5, 0)", "distance_to_the_next_conduction_band_eV": 1.2, "hole_mass_mₑ": 1.3, "hole_masses_by_direction_mₑ": {"at 6° from c": 0.55, "at 6° from the normal to the bc plane": 2.5, "along b": 6.6}, "hole_density_of_states_mass_mₑ": 5.7, "effective_density_of_valence_states_at_300_K_per_cm3": 3.5e+20, "valence_top_at": "near k = (0.96, 0.09, −0.5)", "distance_to_the_next_valence_band_eV": 0.32}, "structure": {"cell": {"a": 15.358, "b": 3.607, "c": 6.984, "beta": 102.96}, "sites": [["Al", "4i", 0.0874, 0, 0.2994], ["Al", "4i", 0.3389, 0, 0.1828], ["S", "4i", 0.1727, 0, 0.0652], ["S", "4i", 0.1734, 0, 0.6054], ["S", "4i", 0.4998, 0, 0.754]], "relaxed_in": "r²SCAN", "starting_structure": "a calculated one from the Open Quantum Materials Database"}, "ground_state": {"method": "r²SCAN", "program": "dft", "energy_above_hull_meV_per_atom": 28, "magnetic_order": "none"}, "notes_on_the_results": {"notes": ["The remaining notes are on the crystal's structure and ground state.", "The crystal lies 28 meV per atom above another structure of this formula, one from the Materials Project in space group I4_1/amd."]}, "run_times": {"this_property": ["r²SCAN single point with band energies, 2 runs (10 atoms, 60 k-points): 4 s (bands at 1 k-point) and 7 s (bands at 82 k-points) on 4 vCPUs (AMD EPYC).", "r²SCAN single point with band energies, 4 runs (10 atoms, 60 k-points): from 4 s (bands at 265 k-points) to 10 s (bands at 320 k-points) on 16 vCPUs, summing to 27 s.", "BoltzTraP2, band interpolation and Boltzmann transport (10 atoms, 3 bands, 591 irreducible k-points): 6 s on 4 vCPUs (AMD EPYC).", "Together these used 8.3 vCPU-minutes."]}}